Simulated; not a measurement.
{"formula": "ZnMnGa4S8", "space_group": "P-4", "property": "effective masses", "method": {"name": "r²SCAN without spin–orbit coupling or phonons, as the bare bands' conductivity masses, averaged over each edge's carriers at 300 K", "program": "The DFT code and BoltzTraP2 26.3.1", "known_error": "We have no test on magnets or on bands as narrow as its holes', whose masses depend strongly on the functional, and whose real carriers often hop as small polarons."}, "notes": ["A carrier's mass is the harmonic mean over directions.", "The distance to the next band is the least at one k-point, among the states within 0.1 eV of the edge.", "The masses are averaged over magnetic domains.", "The moments are held in their order, which a real crystal may have lost at 300 K. Another order, even of nearly the same energy, can halve or double a heavy mass.", "The remaining notes are on the crystal's structure and ground state.", "r²SCAN can choose the wrong magnetic order, or give one to a crystal that really has none."], "caution": "The crystal's structure or ground state is in some doubt; see the notes after the results.", "values": {"electron_mass_mₑ": 0.7, "electron_masses_by_direction_mₑ": {"in the ab plane": 0.64, "along c": 0.86}, "electron_density_of_states_mass_mₑ": 0.58, "effective_density_of_conduction_states_at_300_K_per_cm3": 1.1e+19, "distance_to_the_next_conduction_band_of_its_spin_eV": 0.28, "hole_mass_mₑ": 4.5, "hole_masses_by_direction_mₑ": {"in the ab plane": 4.5, "along c": 4.6}, "hole_density_of_states_mass_mₑ": 5.1, "effective_density_of_valence_states_at_300_K_per_cm3": 2.9e+20, "distance_to_the_next_valence_band_of_its_spin_eV": 0.04}, "structure": {"cell": {"a": 5.377, "c": 10.355}, "sites": [["Zn", "1a", 0, 0, 0], ["Mn", "1d", 0.5, 0.5, 0.5], ["Ga", "1b", 0, 0, 0.5], ["Ga", "1c", 0.5, 0.5, 0], ["Ga", "2g", 0, 0.5, 0.2478], ["S", "4h", 0.2385, 0.2426, 0.6324], ["S", "4h", 0.2523, 0.7421, 0.8712]], "relaxed_in": "r²SCAN", "starting_structure": "a calculated one, made by putting other elements into a structure from the Materials Project or the Crystallography Open Database and relaxing it with the learned potential PET-OMat"}, "ground_state": {"method": "r²SCAN", "program": "dft", "energy_above_hull_meV_per_atom": 1, "magnetic_order": "antiferromagnetic"}, "notes_on_the_results": {"notes": ["The magnetic cell is twice as large as the crystal's primitive cell. That folds the bands, so the next band can be the same one, brought from another wavevector.", "The remaining notes are on the crystal's structure and ground state.", "Without a U, the gap in r²SCAN of a compound with moments on an open d shell can be several times too narrow."]}, "run_times": {"this_property": ["r²SCAN single point with band energies, 6 runs (28 atoms, 64 k-points, spin-polarised): from 30 s (bands at 5 k-points) to 4.7 min (bands at 320 k-points) on 16 vCPUs (AMD EPYC), summing to 17 min.", "BoltzTraP2, band interpolation and Boltzmann transport (28 atoms, 16 bands, 454 irreducible k-points): 11 s on 4 vCPUs (AMD EPYC).", "Together these used 4.5 vCPU-hours."]}}